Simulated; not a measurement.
{"formula": "CoNiZn6", "space_group": "I4/mmm", "property": "orbital make-up of the electronic states", "method": {"name": "r²SCAN, with Löwdin's projections of the states", "program": "our DFT code", "known_error": "In our tests on 61 crystals, our DFT code and VASP agreed within 0.05 eV on a centre and 1 point on a share nine times in ten, but another choice of orbitals often changes a share by 10 to 60% of itself, and typically moves a centre by 0.1 eV, or by 0.3 for an early metal's d and 0.7 for a metal's p."}, "notes": ["Our DFT code projects the states on free atoms' orbitals, made orthogonal by Löwdin's method, and our own script averages over energy, so counts and shares are approximate.", "A shell's centre is the mean energy of the middle 80% of its filled states, over all its element's atoms, and its marks are the means around their 10% and 90% points. Its count includes its share of the bonds, so a formally empty shell has one too.", "In our tests against measurement (in arXiv:1505.05245 and arXiv:2007.11150), r²SCAN put the d states of Zn and Cd 1.6 to 3.2 eV too high.", "Energies are from the Fermi level, and states are counted down to −12 eV, or −17 for Zn 3d. A shell may have gaps between its marks, so its centre is a mean and needn't be a level. Weight in a distant band can pull a mark far out, and the centre too.", "Densities of states are of both spins, and are converged to about 5%, except beside narrow peaks and in dips. Those at the Fermi level are averaged over about 0.1 eV, so beside a steep edge they take in its tail.", "The remaining notes are on the crystal's structure and ground state.", "r²SCAN puts the magnetic metals Cr, Fe and Co too low in energy beside many of their compounds, so one that has been made can seem unstable, most of all where that element is among its competing phases.", "r²SCAN can give a metal moments that are too large, or that the real one lacks, and can choose the wrong order."], "caution": "Some of these results are doubtful; see the notes after them.", "structure": {"cell": {"a": 4.225, "c": 11.549}, "sites": [["Co", "2a", 0, 0, 0], ["Ni", "2b", 0, 0, 0.5], ["Zn", "4e", 0, 0, 0.2511], ["Zn", "8g", 0, 0.5, 0.1145]], "relaxed_in": "r²SCAN", "starting_structure": "a calculated one from the Alexandria database"}, "values": {"filled_shells": {"Co 3d": {"electrons_per_atom": 8.0, "centre_eV": -2.19, "lower_mark_eV": -4.0, "upper_mark_eV": -0.8}, "Ni 3d": {"electrons_per_atom": 9.1, "centre_eV": -1.73, "lower_mark_eV": -3.3, "upper_mark_eV": -0.9}, "Zn 3d": {"electrons_per_atom": 10.0, "centre_eV": -7.82, "lower_mark_eV": -8.5, "upper_mark_eV": -7.2}}, "states_at_the_fermi_level_per_eV_per_atom": 0.29, "mean_states_per_eV_per_atom_in_ranges_from_the_fermi_level": {"−1.5 to 0 eV": 0.7, "−0.3 to 0 eV": 0.29, "0 to 0.3 eV": 0.26, "0 to 1.5 eV": 0.31}, "shares_at_the_fermi_level_percent": {"Co 3d": 23, "Ni 3d": 15, "Zn 3d": 2, "the rest": 60}, "states_at_the_fermi_level_per_eV_per_atom_of_its_element": {"Co 3d": 0.54, "Ni 3d": 0.35, "Zn 3d": 0.008}}, "ground_state": {"method": "r²SCAN", "program": "our DFT code", "energy_above_hull_meV_per_atom": 82, "magnetic_order": "antiferromagnetic"}, "notes_on_the_results": {"notes": ["Within 1.5 eV of the Fermi level the density of states, per eV and atom and averaged over about 0.1 eV, is highest (1.39) at the lower end of that range. Within 1.5 eV of the Fermi level it is lowest (0.23) at the upper end of that range.", "The rest of the states lies in shells that aren't named, such as most elements' outer s, or in no orbital, as between the atoms. At the Fermi level it is so large that the named shells are a poor description. Most metals' empty p shells aren't projected on, so their neighbours' counts and shares take in part of that weight.", "The remaining notes are on the crystal's structure and ground state.", "The crystal's relaxation moved far from the starting structure.", "The crystal's relaxation began in space group Fmmm with 8 atoms in the primitive cell, and ended within 0.03 Å of the higher symmetry of space group I4/mmm."]}, "run_times": {"this_property": ["Our DFT code, r²SCAN single point with density of states (16 atoms, 294 k-points, 1,859-point k-mesh for the density of states, spin-polarised): 2.9 min on 16 vCPUs (Intel Xeon)."]}}